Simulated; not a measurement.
{"formula": "YCu3Mn4O12", "space_group": "Im-3", "property": "surface energy and work function", "of": {"face": "(1 0 0)", "terminations": ["YCu3O4, with 2 O at 1.29 Å beneath it as cut", "2 O, with 2 O at 0.17 Å and 4 Mn at 0.52 Å beneath it as cut"]}, "method": {"name": "r²SCAN on a slab", "program": "dft", "known_error": "In our r²SCAN tests on four faces of Fe and Ni, work functions were 0.25 to 1.0 eV too low, and Fe's mean surface energy matched measurement; other magnets' are untested."}, "notes": ["The slab was started in the crystal's magnetic order, and no other was tried at the face.", "The surface stress is rough: in our test on one face of a metal, it went from 0.8 to 1.9 N/m with the mesh and the thickness.", "The moments are sizes, for each element's outermost atoms, however deep those lie. Each is within a sphere whose radius is about 0.4 of its atom's shortest bond, so a change in that bond at the face changes the value by that alone.", "The cut breaks 7.6 Cu–O (1.95 Å), 7.6 Mn–O (1.91 Å) and 7.6 Y–O (2.51 Å) bonds per nm², besides 7.6 Cu–O (2.75 Å) contacts, for the two new faces together.", "The slab's two sides differ, so its energy and stress are their means, and any pair of numbers is in the order of the terminations.", "The slab's atoms weren't shaken in DFT, so any distortion that orders the orbitals at the face may have been missed. In our tests with a U on six faces whose ions have a choice of orbitals, shaking lowered two surface energies, by 12 and 23%.", "The slab is bare and stoichiometric. A learned potential (PET-OMat) chose its cut and starting positions, from which r²SCAN relaxed it, with its middle held. A reconstruction may have been missed, and no other thickness was tried.", "The remaining notes are on the crystal's structure and ground state.", "r²SCAN binds monovalent Cu in oxides too weakly against divalent Cu and the metal, by about 0.1 eV for each Cu atom in our test against measurement. So it makes Cu₂O unstable against CuO and Cu, though the real one is stable.", "Without a U, r²SCAN can turn an insulating oxide or halide with moments into a metal.", "r²SCAN can give a metal moments that are too large, or that the real one lacks, and can choose the wrong order."], "caution": "Some of these results are doubtful; see the notes after them.", "values": {"mean_surface_energy_J_per_m2": 1.54, "work_function_eV": [4.03, 5.9], "mean_tensile_surface_stress_averaged_over_directions_N_per_m": 1.6, "outer_atoms_move_out_from_slab_middle_A": [{"O": -0.03, "Y": -0.17, "Cu": {"least": -0.36, "greatest": 0.02}}, {"O": {"least": -0.02, "greatest": 0.1}}], "moment_within_spheres_of_topmost_atoms_μB": [{"Cu": {"least": 0.01, "greatest": 0.59}, "Mn": 2.52}, {"Cu": 0.6, "Mn": {"least": 2.52, "greatest": 2.83}}], "their_moment_within_spheres_in_the_crystal_μB": [{"Cu": 0.61, "Mn": 2.71}, {"Cu": 0.61, "Mn": 2.71}]}, "structure": {"cell": {"a": 7.233}, "sites": [["Y", "2a", 0, 0, 0], ["Cu", "6b", 0, 0.5, 0.5], ["Mn", "8c", 0.25, 0.25, 0.25], ["O", "24g", 0, 0.178, 0.2981]], "relaxed_in": "r²SCAN", "starting_structure": "a calculated one from the Materials Project", "slab": {"atoms": 60, "thickness_A": 10.8, "surface_cell": {"a": 7.23, "b": 7.23, "gamma": 90.0}}}, "ground_state": {"method": "r²SCAN", "program": "dft", "energy_above_hull_meV_per_atom": 4, "magnetic_order": "ferrimagnetic"}, "notes_on_the_results": {"notes": ["Relaxing forms new Cu–O bonds of 1.98 Å in place of severed ones.", "In r²SCAN+U (U = 1.7 eV on Mn) the crystal is a metal. Here it's relaxed and cut without the U, which our slabs keep only for closed shells, or for magnets with a clear gap. The slab's d or f electrons may still have settled in other orbitals than the crystal's, which isn't checked directly.", "The remaining notes are on the crystal's structure and ground state.", "The crystal's relaxation began in space group Immm with 20 atoms in the primitive cell, and ended within 0.03 Å of the higher symmetry of space group Im-3."]}, "run_times": {"this_property": ["The learned potential PET-OMat, first guess at the structure, which DFT may not use (20 atoms): 13 s on 4 vCPUs (AMD EPYC).", "The learned potential PET-OMat, screening and relaxations of candidate slabs, 4 runs: from 70 s (at most 96 atoms, 1 face) to 3.3 min (at most 140 atoms, 4 faces) on 16 vCPUs (AMD EPYC), summing to 8.8 min.", "r²SCAN relaxation in a fixed cell, 3 runs (spin-polarised, cell with vacuum): from 2.9 min (40 atoms, 36 k-points, 7 steps) to 12 min (80 atoms, 24 k-points, 12 steps) on 16 vCPUs (AMD EPYC), summing to 18 min.", "r²SCAN single point, 6 runs (spin-polarised): from 93 s (20 atoms, 1,053 k-points) to 11 min (80 atoms, 54 k-points, cell with vacuum) on 16 vCPUs (AMD EPYC), summing to 24 min.", "Together these used 14 vCPU-hours.", "These runs were for 3 cuts of its faces together."]}}